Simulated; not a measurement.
{"formula": "UMo6S8", "space_group": "R-3", "property": "Bader charges", "method": {"name": "r²SCAN, with Bader's analysis of the density", "program": "our DFT code", "known_error": "In our tests on over 100 crystals, our DFT code's and VASP's mean charges of an element differed by 0.01 e in the median, and by about 0.3 e at most, in perchlorates, where our DFT code's match a calculation with all the electrons."}, "notes": ["Sites are numbered by element in the order of the structure's list, and are given only where an element's atoms differ by 0.05 e or more.", "A Bader charge is not an oxidation state: in a salt it's usually smaller, and in an alloy it also counts how the atoms share the space.", "Our own script averages the atoms' charges, and gives any maximum of the density on a bond between two like atoms of a non-metal or metalloid to those atoms.", "Electrons between the atoms, as in an electride, count as an atom's unless the density has a maximum there.", "The values leave out spin–orbit coupling.", "The remaining notes are on the crystal's structure and ground state.", "A partly filled 5f shell has several states in r²SCAN, and a calculation can end in one that is up to 0.1 eV per atom above the lowest, with another gap and another ranking of the magnetic orders. In our tests, r²SCAN's volumes for metals with moments on uranium ran from 4% too small to 7% too large.", "r²SCAN can give a metal moments that are too large, or that the real one lacks, and can choose the wrong order."], "caution": "The crystal's structure or ground state is in some doubt; see the notes after the results.", "structure": {"cell": {"a": 9.127, "c": 11.418}, "sites": [["U", "3a", 0, 0, 0], ["Mo", "18f", 0.0172, 0.1753, 0.4034], ["S", "6c", 0, 0, 0.2408], ["S", "18f", 0.0019, 0.6232, 0.7492]], "relaxed_in": "r²SCAN", "starting_structure": "a calculated one from the Materials Project"}, "values": {"mean_charges_e": {"U": 2.06, "Mo": 0.97, "S": -0.99}, "charges_of_unlike_sites_e": {"S1": -0.94, "S2": -1.0}, "mean_basin_volumes_Å3": {"U": 21.1, "Mo": 13.2, "S": 21.8}}, "ground_state": {"method": "r²SCAN", "program": "our DFT code", "energy_above_hull_meV_per_atom": 0, "magnetic_order": "ferromagnetic", "kind_of_order_is_decided_in_this_method": false}, "notes_on_the_results": {"notes": ["The remaining notes are on the crystal's structure and ground state.", "The ground state's moments on uranium are the spins alone, without the orbital moments that spin–orbit coupling brings. The real moments on uranium, and their order, may be quite different, and in many such metals they vanish.", "The magnetic order is undecided, since the lowest states are too close to rank with confidence.", "The ground state's Fermi level lies about 0.4 eV below a gap of about 0.7 eV, with 1 hole between them for every 15 atoms. DFT can miss strong correlation in the 5f bands of uranium, so the real states at the Fermi level may be quite different."]}, "run_times": {"this_property": ["Our DFT code, r²SCAN single point with Bader charges (15 atoms, 432 k-points, spin-polarised): 3.5 min on 16 vCPUs (AMD EPYC)."]}}